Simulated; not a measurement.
{"formula": "KNdP4O12", "space_group": "P2_1", "property": "elastic stiffness", "method": {"name": "r²SCAN, from the stresses under strains of about 1% with the atoms relaxed, at 0 K", "program": "our DFT code", "known_error": "In our tests of r²SCAN on semiconductors and insulators without moments, the bulk modulus was typically 6% from the measured one (167 crystals), and the shear modulus 4%, mostly too high (57)."}, "notes": ["The constants are the independent ones, in Voigt's notation, with x along a and y in the plane of a and b.", "The first three moduli are a polycrystal's, as Hill's means of Reuss's and Voigt's bounds, and they give the sound speeds and the Debye temperature. The hydrostatic bulk modulus is a single crystal's, in the limit of zero pressure. The minimum conductivity is Cahill's estimate of what vibrations alone would carry in the same solid fully disordered, at high temperature, and isn't the crystal's.", "An elastically stable crystal can still have unstable vibrations.", "With 4f held in the core, any softening from those electrons' order or their response to a strain is left out. In our tests on 19 such crystals of trivalent lanthanides, eight of them elements, the bulk modulus was typically 4% from the measured one.", "The remaining notes are on the crystal's structure and ground state.", "Nd is calculated as trivalent, with its 4f electrons held in the core, so their moment and levels are left out. Its PAW file is pslibrary's, regenerated with an added f projector that was set by agreement with VASP.", "The gap in r²SCAN is usually too narrow, but the 4f levels that are left out, above all Pr's and Tb's, can really lie inside a wide gap, and make the real one narrower still."], "values": {"bulk_modulus_GPa": 48.5, "shear_modulus_GPa": 36.6, "young_modulus_GPa": 87.7, "poisson_ratio": 0.2, "elastically_stable": true, "elastic_constants_GPa": {"C11": 88.3, "C12": 16.6, "C13": 35.9, "C22": 92.7, "C23": 29.1, "C33": 101, "C44": 29.4, "C55": 51.6, "C66": 41.2, "C15": -7.2, "C25": -10.8, "C35": 0.1, "C46": -3.2}, "density_g_per_cm3": 3.34, "hydrostatic_bulk_modulus_GPa": 47.7, "bulk_modulus_bounds_GPa": [47.7, 49.4], "shear_modulus_bounds_GPa": [35.4, 37.8], "universal_anisotropy_index": 0.38, "bulk_over_shear_modulus": 1.33, "young_moduli_along_x_y_z_GPa": [74.2, 81.7, 79.8], "linear_compressibilities_along_x_y_z_per_TPa": [8.12, 8.2, 4.67], "longitudinal_sound_speed_km_per_s": 5.39, "transverse_sound_speed_km_per_s": 3.31, "mean_sound_speed_km_per_s": 3.65, "debye_temperature_K": 453, "minimum_lattice_thermal_conductivity_W_per_m_K": 1.2}, "measured": ["Measured: density 3.38 g/cm³ (monoclinic, from lattice constants)."], "structure": {"cell": {"a": 7.301, "b": 8.473, "c": 8.022, "beta": 91.95}, "sites": [["K", "2a", 0.2305, 0.0117, 0.2798], ["Nd", "2a", 0.2649, 0.6967, 0.7572], ["P", "2a", 0.0659, 0.0732, 0.901], ["P", "2a", 0.121, 0.4435, 0.3973], ["P", "2a", 0.3979, 0.2755, 0.8963], ["P", "2a", 0.501, 0.5486, 0.3803], ["O", "2a", 0.0365, 0.2896, 0.3501], ["O", "2a", 0.0424, 0.5793, 0.2753], ["O", "2a", 0.0648, 0.604, 0.9641], ["O", "2a", 0.1099, 0.501, 0.5716], ["O", "2a", 0.1841, 0.9316, 0.9258], ["O", "2a", 0.1871, 0.228, 0.874], ["O", "2a", 0.331, 0.9488, 0.6127], ["O", "2a", 0.3298, 0.4353, 0.3448], ["O", "2a", 0.4162, 0.4356, 0.823], ["O", "2a", 0.4622, 0.2458, 0.0718], ["O", "2a", 0.4696, 0.6499, 0.5285], ["O", "2a", 0.4914, 0.652, 0.2144]], "relaxed_in": "r²SCAN", "starting_structure": "a measured one from the Crystallography Open Database"}, "ground_state": {"method": "r²SCAN", "program": "our DFT code", "energy_above_hull_meV_per_atom": 0, "magnetic_order_without_4f_moments": "none"}, "run_times": {"this_property": ["Our DFT code, r²SCAN relaxation in a fixed cell for the elastic constants, 9 runs (36 atoms, 48 k-points): from 34 s (7 steps) to 3.8 min (8 steps) on 16 vCPUs, summing to 16 min."]}}